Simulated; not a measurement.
{"formula": "SrYCoO4", "space_group": "I4mm", "property": "band gap under pressure", "method": {"name": "r²SCAN+U (U = 2.3 eV on Co), from cells of slightly less and more volume with the shape and atoms relaxed, at 0 K", "program": "dft", "known_error": "In our tests of r²SCAN on nine mostly stiff crystals without moments, the gap's dE/d ln V was on average 1.0 eV from the measured one and its dE/dP 7 meV per GPa, though a soft crystal's error per GPa can be many times that."}, "notes": ["The remaining notes are on the crystal's structure and ground state.", "In a compound of low-spin Fe, Co or Ni without moments, the gap in r²SCAN+U can be too wide as well as too narrow."], "caution": "Some of these results are doubtful; see the notes after them.", "values": {"gap_slope_with_pressure_meV_per_GPa": 4.4, "gap_slope_with_log_volume_eV": -0.76, "least_direct_gap_slope_with_log_volume_eV": -2.99, "hydrostatic_bulk_modulus_GPa": 171}, "structure": {"cell": {"a": 3.73, "c": 11.929}, "sites": [["Sr", "2a", 0, 0, 0], ["Y", "2a", 0, 0, 0.28], ["Co", "2a", 0, 0, 0.6398], ["O", "2a", 0, 0, 0.4699], ["O", "2a", 0, 0, 0.8018], ["O", "4b", 0, 0.5, 0.1554]], "relaxed_in": "r²SCAN+U (U = 2.3 eV on Co)", "starting_structure": "a calculated one from the Materials Project"}, "ground_state": {"method": "r²SCAN+U", "program": "dft", "energy_above_hull_meV_per_atom": 54, "band_gap_eV": 1.73, "magnetic_order": "none"}, "notes_on_the_results": {"notes": ["With 2% less and more volume (steps of 0.02 in ln V), and the shape and atoms relaxed, the pressure changes by +3.59 and −3.27 GPa, which is a bulk modulus of 171 GPa. Each 1% of volume changes a by 0.34% and c by 0.31%.", "The r²SCAN+U gap changes by +15 meV when squeezed and by −15 meV when stretched, so dE/d ln V is −0.76 eV and dE/dP is 4.4 meV per GPa.", "The least direct gap changes by +59 meV when squeezed and by −60 meV when stretched, so its dE/d ln V is −2.99 eV and its dE/dP is 17.4 meV per GPa.", "A slope of under 1 eV in the volume is within the method's error, so even its sign is unsure."]}, "run_times": {"this_property": ["r²SCAN+U relaxation in a fixed cell, 5 runs (7 atoms, 512 k-points): from 17 s (2 steps) to 28 s (5 steps) on 4 vCPUs (AMD EPYC), summing to 1.8 min.", "r²SCAN+U single point with band energies, 3 runs (7 atoms, 512 k-points, bands at 49 k-points): 10 to 12 s each on 4 vCPUs (AMD EPYC), summing to 32 s.", "Together these used 9.1 vCPU-minutes."]}}